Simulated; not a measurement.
{"title": "Bi(CH₃)₃(g) → Bi(CH₃)₂* + CH₃*, at two bonded surface atoms (bare In and bare P) on InP(110)", "sort": "dissociative adsorption", "process": "epitaxy on InP from the vapour, or its doping, pretreatment or contamination", "equation": "Bi(CH₃)₃(g) → Bi(CH₃)₂* + CH₃*", "surface": "InP(110): unreconstructed, and the face of cleavage rather than the usual one of growth. It is clean. The site is two bonded surface atoms (In and P), which are bare. In the equation, * marks a group on the surface.", "molecules": ["trimethylbismuth"], "series": [{"series": "dissociative adsorption, as the reaction changes (crystal: InP; face: (110); cover of the other sites: none; at two bonded surface atoms (bare In and bare P))", "what_changes": "the reaction", "here": "Bi(CH₃)₃(g) → Bi(CH₃)₂* + CH₃*"}, {"series": "dissociative adsorption, as the face changes (reaction: Bi(CH₃)₃(g) → Bi(CH₃)₂* + CH₃*; crystal: InP; cover of the other sites: none)", "what_changes": "the face", "here": "(110), at two bonded surface atoms (bare In and bare P)"}, {"series": "dissociative adsorption, as the crystal changes (reaction: Bi(CH₃)₃(g) → Bi(CH₃)₂* + CH₃*; face: (110); cover of the other sites: none; site: two bonded surface atoms)", "what_changes": "the crystal", "here": "InP, at two bonded surface atoms (bare In and bare P)"}], "method": {"slab": "The slab has 5 atomic layers, and was built at the bulk's r²SCAN+rVV10 lattice constants. Its lowest layer is held, as is the underside's ending of H. The top's reconstruction and cover were chosen, and weren't tested against others. For this record DFT relaxed all but the 24 held atoms of the slab's 72 (In₃₀P₃₀H₁₂), in a periodic cell of 12.49 by 11.77 Å at 90° (1.47 nm²) that is 27.5 Å high. Any DFT that went into making the slab beforehand, as for its lattice constants, was done in our DFT code, another plane-wave PAW code.", "dft": "Plane-wave PAW DFT in VASP 6.6.1, with a cutoff of 500 eV, a 2×2 mesh of k-points shifted from Γ by 0.5 and 0.5 of a step, Gaussian smearing of 0.02 eV and a dipole correction. Each gas is one molecule in a box, at the same cutoff. The PAW datasets are VASP's Bi_d_GW, C_GW_new, H_GW, In_d and P_h, whose projectors are applied in real space on slabs. Structures were converged on r²SCAN+rVV10's own forces, to 0.03 eV/Å unless a doubt says otherwise, by our optimiser, in which a learned potential only chooses the next point. Each energy is then a single point from a fresh start, with its total moment held at a whole number. Where a closed shell on a slab had orbitals that polarise easily, or a narrow gap, a start with opposed moments was tried too, and a triplet if that won, if the gap was narrow or, in r²SCAN+rVV10, if one atom had filled and empty levels close together. A molecule with a small gap was tried at other total moments. Other methods began from r²SCAN+rVV10's moments, and on a slab kept an open shell's total. The lowest state is given, and that search can miss a lower one. The values in HSE06-D3(BJ), rev-vdW-DF2 and RPBE are such single points on r²SCAN+rVV10's structures, and not those methods' own minima or saddles. RPBE has no dispersion term, so can put a state that dispersion binds, as it does a large adsorbed molecule, far too high. Short launches in RPBE start each run, seed its spins, and print the charges of r²SCAN+rVV10's orbitals, which they then hold still. Their energies and forces, of which VASP can warn, aren't used.", "search": "Paths were searched with the potential PET-MAD (PET-MAD-S 1.6, learned from r²SCAN without spin), with D3(BJ) added. From 2 choices of reacting atoms it relaxed 104 poses with the bonds half made, tried to climb from 17 of them to saddles, and drove the bonds from 10 other starts, and found 7 paths, repeats included. The choices were of these sorts: Bi(CH₃)₂ goes to the In atom and CH₃ to the P atom; Bi(CH₃)₂ goes to the P atom and CH₃ to the In atom. 3 of the lowest paths were then tried in DFT. The record gives one that runs downhill from the gas if there is one, and otherwise the lowest, preferring those without side reactions. Each saddle has a negative curvature in DFT, and was followed down on both sides. A lower path, or another reaction altogether, may exist. Any barrier between the gas and the path's start wasn't searched for in DFT.", "zero_point_terms": "They are harmonic, from the vibrations of 19 atoms at and around the reacting bonds, with all the others held. Each is for r²SCAN+rVV10's own states, and needn't suit a method whose value is between others. DFT's are from central differences of 0.03 Å, which soften the turning of an X–H, so that a free H₂'s or HF's reads up to about 200i cm⁻¹. "}, "known_errors": ["This sort of step missed our check against measurements. Against 3 measured activation energies of hydrides' and HCl's sticking on Si(001) and Ge(001), with zero-point terms added and the lowest of our mechanisms for each, r²SCAN+rVV10 was off by 0.33 eV on average (98% of their mean size), and too low in each. On the same structures the error was 0.26 eV (77%) in HSE06-D3(BJ), 0.21 eV (62%) in rev-vdW-DF2, 0.19 eV (57%) in RPBE. An apparent activation energy of sticking is only a rough measure of the saddle's energy from the gas. These checks, and any counts of repeated searches, are from calculations in our DFT code, another code. On our DFT code's structures for 81 cases, VASP's barriers and energies differed from that code's by a mean 0.016 eV in r²SCAN+rVV10 (1.4% of their mean size), by 0.009 eV or less in HSE06-D3(BJ) and RPBE (under 1%), and by 0.031 eV in rev-vdW-DF2 (3%). In the 38 quickest of 64 cases that were repeated whole, r²SCAN+rVV10's values differed by a median 0.013 eV (1%). But three of those searches ended with another path or site, and had values up to fourfold, or 1.5 eV, apart.", "In 94 random steps of this kind, a second search with two to four times the tries found a path more than 0.1 eV lower, or one with no barrier, in 6, where barriers averaged 1.0 eV. Six slower ones hadn't ended, and neither search can find a mechanism that wasn't among its routes.", "In our DFT code, a finer k-mesh moved barriers and reaction energies by under 0.01 eV on average (under 1%), and by 0.17 eV at most.", "Energies are electronic ones, extrapolated to no smearing, with no zero-point, thermal or entropy terms and no spin–orbit coupling. They hold for this slab and coverage, and the slab's size wasn't varied for this case."], "reacting_bonds": {"site_and_mechanism": "Bi(CH₃)₂ goes to the P atom and CH₃ to the In atom", "bonds_to_form": ["Bi73–P4", "C74–In8"], "bonds_to_break": ["Bi73–C74"]}, "outcome": "One saddle was found on the path.", "values": [{"quantity": "barrier", "definition": "The energy of the saddle less that of the adsorbed complex. The path itself starts 0.26 eV above the latter, and no barrier between those two was calculated.", "eV": {"r²SCAN+rVV10": 1.31, "HSE06-D3(BJ)": 1.39, "rev-vdW-DF2": 1.25, "RPBE": 1.25}, "agreement": "The slab's 3 methods with dispersion span 0.14 eV, or 11% of r²SCAN+rVV10's value.", "zero_point_term_to_add_eV": {"r²SCAN+rVV10": -0.04}}, {"quantity": "saddle's energy from the gas", "definition": "The energy of the saddle less that of the reactants apart. It's negative where the saddle lies below the gas's level.", "eV": {"r²SCAN+rVV10": 0.41, "HSE06-D3(BJ)": 0.23, "rev-vdW-DF2": 0.47, "RPBE": 1.26}, "agreement": "The slab's 3 methods with dispersion agree on the sign, and span 0.24 eV, or 59% of r²SCAN+rVV10's value. RPBE, without dispersion, has the same sign as r²SCAN+rVV10.", "zero_point_term_to_add_eV": {"r²SCAN+rVV10": -0.02}}, {"quantity": "reverse barrier", "definition": "The energy of the saddle less that of the path's end.", "eV": {"r²SCAN+rVV10": 1.86, "HSE06-D3(BJ)": 2.0, "rev-vdW-DF2": 1.77, "RPBE": 1.59}, "agreement": "The slab's 3 methods with dispersion span 0.23 eV, or 12% of r²SCAN+rVV10's value.", "zero_point_term_to_add_eV": {"r²SCAN+rVV10": -0.03}}, {"quantity": "adsorption energy", "definition": "The energy of the adsorbed complex less that of the reactants apart. It's negative where the gas binds, before it reacts. Only places near the reacting sites were searched.", "eV": {"r²SCAN+rVV10": -0.9, "HSE06-D3(BJ)": -1.15, "rev-vdW-DF2": -0.78, "RPBE": 0.01}, "agreement": "The slab's 3 methods with dispersion agree on the sign, and span 0.37 eV, or 41% of r²SCAN+rVV10's value.", "zero_point_term_to_add_eV": {"r²SCAN+rVV10": 0.02}}, {"quantity": "reaction energy", "definition": "The energy of the path's end less that of the reactants apart. It's negative where the step releases energy. The product is the minimum in which this path ends, and may not be the lowest.", "eV": {"r²SCAN+rVV10": -1.45, "HSE06-D3(BJ)": -1.77, "rev-vdW-DF2": -1.31, "RPBE": -0.33}, "agreement": "The slab's 3 methods with dispersion agree on the sign, and span 0.46 eV, or 32% of r²SCAN+rVV10's value. RPBE, without dispersion, has the same sign as r²SCAN+rVV10.", "zero_point_term_to_add_eV": {"r²SCAN+rVV10": 0.01}}, {"quantity": "reaction energy to the lowest product found", "definition": "The same equation's energy, to the lowest product of a separate search over sites and conformers, which a learned potential proposed and DFT relaxed. No path to that product was calculated. This case's series take this value. Its route or site, before it relaxed: Bi(CH₃)₂ goes to the In atom and CH₃ to the P atom. In it P4 is bonded to C74, In7, In16 and In8; In8 is bonded to P5, P20, P4 and Bi73; Bi73 is bonded to C82, C78 and In8; C74 is bonded to H76, H77, H75 and P4.", "eV": {"r²SCAN+rVV10": -1.55, "HSE06-D3(BJ)": -1.86, "rev-vdW-DF2": -1.46, "RPBE": -0.45}, "agreement": "The slab's 3 methods with dispersion agree on the sign, and span 0.40 eV, or 26% of r²SCAN+rVV10's value. RPBE, without dispersion, has the same sign as r²SCAN+rVV10."}], "rate_constants": {"about": "log₁₀ of rates in s⁻¹ over one saddle at one site, by harmonic transition-state theory. Each takes its method's energies, and r²SCAN+rVV10's quantum vibrations of the atoms that the zero-point terms cover, with those under 50 cm⁻¹ raised to that. The spread is that of the methods with dispersion. It isn't the whole error, since tunnelling, other paths, anharmonic motion and the other atoms' entropy are left out. None is given where a barrier is too low for the theory, or from a molecule that the method binds by under 3kT. They haven't been checked against measurements, and aren't rates of growth or etching.", "tables": [{"of": "From the gas over the saddle. It's for a free site and an ideal gas at 1 Torr, and holds while adsorbed molecules mostly desorb again. None is given where they would mostly fill the site.", "rates": [{"celsius": 400, "log10_per_second": {"r²SCAN+rVV10": -2.7, "HSE06-D3(BJ)": -1.4, "rev-vdW-DF2": -3.1, "RPBE": -9.1}, "spread_in_decades": 1.7}, {"celsius": 550, "log10_per_second": {"r²SCAN+rVV10": -2.0, "HSE06-D3(BJ)": -0.9, "rev-vdW-DF2": -2.3, "RPBE": -7.2}, "spread_in_decades": 1.4}, {"celsius": 700, "log10_per_second": {"r²SCAN+rVV10": -1.5, "HSE06-D3(BJ)": -0.5, "rev-vdW-DF2": -1.8, "RPBE": -5.9}, "spread_in_decades": 1.3}]}, {"of": "From the adsorbed complex over the saddle. The molecule can desorb instead, so this doesn't rank gases by how readily they react.", "rates": [{"celsius": 400, "log10_per_second": {"r²SCAN+rVV10": 2.5, "HSE06-D3(BJ)": 2.0, "rev-vdW-DF2": 3.0, "RPBE": null}, "spread_in_decades": 1.0}, {"celsius": 550, "log10_per_second": {"r²SCAN+rVV10": 4.3, "HSE06-D3(BJ)": 3.9, "rev-vdW-DF2": 4.7, "RPBE": null}, "spread_in_decades": 0.8}, {"celsius": 700, "log10_per_second": {"r²SCAN+rVV10": 5.5, "HSE06-D3(BJ)": 5.2, "rev-vdW-DF2": 5.9, "RPBE": null}, "spread_in_decades": 0.7}]}, {"of": "Backwards from the path's end over the saddle.", "rates": [{"celsius": 400, "log10_per_second": {"r²SCAN+rVV10": -1.6, "HSE06-D3(BJ)": -2.7, "rev-vdW-DF2": -0.9, "RPBE": 0.4}, "spread_in_decades": 1.8}, {"celsius": 550, "log10_per_second": {"r²SCAN+rVV10": 0.9, "HSE06-D3(BJ)": 0.0, "rev-vdW-DF2": 1.5, "RPBE": 2.6}, "spread_in_decades": 1.5}, {"celsius": 700, "log10_per_second": {"r²SCAN+rVV10": 2.7, "HSE06-D3(BJ)": 1.9, "rev-vdW-DF2": 3.1, "RPBE": 4.1}, "spread_in_decades": 1.2}]}]}, "notes": ["HSE06-D3(BJ)'s exact exchange is on VASP's coarser grid (PRECFOCK = Fast). "], "states": {"about": "All of these are r²SCAN+rVV10's, unless a key names another method. An atom's number is its place in the cell, and a bonded neighbour is any atom within about 1.3 times the sum of the covalent radii, which at a saddle can be a mere contact. Energies count from the surface before the step, with any arriving gas far away. An imaginary wavenumber is from DFT's curvature along a direction that the optimiser's model gave, so its size is roughly a lower limit. A slab's gap and edges are those of the whole thin slab at its k-points, surface states and underside included, so they aren't the material's own. Those points omit Γ, so they can overstate even the slab's gap, and serve only to compare states. Where a molecule has no bound empty level, its LUMO is a state of its box. The dipole is the whole cell's, and is positive where its positive end is on top. Bader's charges are from VASP's smooth valence density, in basins that critic2 found, and in tests lay up to 0.23 e from those of our DFT code (about 6% of Si's, and 10% of H's). ", "in_order": [{"state": "the surface before the step", "is": "a minimum", "bonded_neighbours_Å": {"P4": "In7 2.51, In8 2.51, In16 2.57", "In8": "P5 2.51, P4 2.51, P20 2.52"}, "bader_charges_e": {"P4": -0.79, "In8": 0.84}, "gap_eV": {"r²SCAN+rVV10": 1.96, "HSE06-D3(BJ)": 2.37}, "band_edges_from_the_vacuum_eV": {"r²SCAN+rVV10": {"highest_filled": -5.61, "lowest_empty": -3.66}, "HSE06-D3(BJ)": {"highest_filled": -5.83, "lowest_empty": -3.46}}, "dipole_e_Å": -0.01}, {"state": "the arriving gas", "is": "a molecule of BiC₃H₉", "lengths_Å": {"Bi73–C74": 2.26}, "bonded_neighbours_Å": {"Bi73": "C74 2.26, C82 2.26, C78 2.27", "C74": "H76 1.09, H77 1.09, H75 1.09, Bi73 2.26"}, "bader_charges_e": {"Bi73": 0.94, "C74": -0.28}, "homo_lumo_gap_eV": {"r²SCAN+rVV10": 5.46, "HSE06-D3(BJ)": 5.71}}, {"state": "the adsorbed complex", "is": "a minimum off the path, the lowest that was found with the gas whole, which may lie at another site", "energy_eV": -0.9, "lengths_Å": {"Bi73–C74": 2.25, "Bi73–In8": 3.09, "Bi73–P11": 3.81}, "bonded_neighbours_Å": {"In8": "P20 2.53, P4 2.53, P5 2.54, Bi73 3.09", "P11": "In2 2.51, In3 2.51, In23 2.57", "Bi73": "C78 2.25, C82 2.25, C74 2.25, In8 3.09", "C74": "H77 1.09, H76 1.09, H75 1.09, Bi73 2.25"}, "bader_charges_e": {"In8": 0.82, "P11": -0.84, "Bi73": 0.92, "C74": -0.36, "sum over the atoms from the gas": 0.15}, "gap_eV": {"r²SCAN+rVV10": 1.98, "HSE06-D3(BJ)": 2.4}, "dipole_e_Å": 0.39, "other_bonds_since_the_reactants": "In8–Bi73 formed"}, {"state": "the path's start", "is": "a minimum", "energy_eV": -0.65, "lengths_Å": {"Bi73–P4": 4.64, "C74–In8": 3.13, "Bi73–C74": 2.28}}, {"state": "the saddle", "is": "a saddle", "energy_eV": 0.41, "lengths_Å": {"Bi73–P4": 3.1, "C74–In8": 2.29, "Bi73–C74": 3.0}, "angles_deg": {"C74–Bi73–P4": 73, "Bi73–C74–In8": 76}, "bonded_neighbours_Å": {"P4": "In7 2.50, In16 2.53, In8 2.57, Bi73 3.10", "In8": "C74 2.29, P20 2.53, P5 2.56, P4 2.57", "Bi73": "C82 2.26, C78 2.27, P4 3.10", "C74": "H75 1.09, H77 1.09, H76 1.10, In8 2.29"}, "bader_charges_e": {"P4": -0.92, "In8": 0.95, "Bi73": 1.11, "C74": -0.41, "sum over the atoms from the gas": 0.13}, "gap_eV": {"r²SCAN+rVV10": 1.27, "HSE06-D3(BJ)": 1.67}, "dipole_e_Å": 0.59}, {"state": "the path's end", "is": "a minimum", "energy_eV": -1.45, "lengths_Å": {"Bi73–P4": 2.64, "C74–In8": 2.17, "Bi73–C74": 5.23}, "bonded_neighbours_Å": {"P4": "In7 2.53, In16 2.56, In8 2.69, Bi73 2.64", "In8": "C74 2.17, P5 2.55, P20 2.59, P4 2.69", "Bi73": "C82 2.26, C78 2.27, P4 2.64", "C74": "H76 1.09, H75 1.09, H77 1.09, In8 2.17"}, "bader_charges_e": {"P4": -0.86, "In8": 1.01, "Bi73": 0.86, "C74": -0.26, "sum over the atoms from the gas": -0.04}, "gap_eV": {"r²SCAN+rVV10": 2.0, "HSE06-D3(BJ)": 2.42}, "dipole_e_Å": 0.33}]}, "structures": {"about": "Positions in Å of the reacting groups and the atoms that hold them, with the vacuum along +z. The slab is periodic in its plane, so two bonded atoms may be printed a cell apart. The minima and saddles are r²SCAN+rVV10's.", "the path's start": "P4 2.08 4.13 15.96; P5 6.24 4.15 15.98; In7 0.00 5.42 15.38; In8 4.16 5.43 15.38; In16 2.08 2.87 13.75; P20 4.16 7.27 13.67; Bi73 2.02 7.03 19.58; C74 3.70 7.03 18.03; H75 4.08 6.00 17.98; H76 3.25 7.37 17.09; H77 4.50 7.71 18.32; C78 2.01 9.28 19.77; H79 1.15 9.58 20.38; H80 2.93 9.60 20.27; H81 1.95 9.72 18.78; C82 0.37 7.02 18.00; H83 0.83 7.37 17.08; H84 0.01 5.99 17.95; H85 -0.44 7.69 18.28", "the saddle": "P4 2.09 4.23 15.84; P5 6.24 4.16 15.95; In7 -0.05 5.42 15.33; In8 4.20 5.67 15.63; In16 2.10 2.83 13.73; P20 4.18 7.28 13.66; Bi73 3.75 4.05 18.45; C74 3.91 6.89 17.54; H75 4.88 7.22 17.91; H76 3.43 7.71 16.97; H77 3.23 6.69 18.37; C78 5.15 5.20 19.82; H79 5.39 4.51 20.64; H80 6.07 5.44 19.28; H81 4.69 6.10 20.22; C82 1.91 4.61 19.65; H83 1.59 5.61 19.39; H84 1.12 3.90 19.41; H85 2.17 4.57 20.71", "the path's end": "P4 2.08 4.33 15.67; P5 6.25 4.11 16.01; In7 -0.15 5.44 15.26; In8 4.33 5.78 15.93; In16 2.09 2.85 13.58; P20 4.16 7.19 13.76; Bi73 1.41 2.42 17.36; C74 3.99 6.95 17.73; H75 4.69 7.79 17.75; H76 2.97 7.35 17.72; H77 4.14 6.32 18.60; C78 3.57 1.93 17.89; H79 3.60 0.98 18.42; H80 4.16 1.89 16.98; H81 3.96 2.73 18.52; C82 1.13 3.82 19.12; H83 1.96 4.52 19.13; H84 0.18 4.34 18.99; H85 1.11 3.22 20.03"}, "run_times": ["relaxations with the learned potential PET-MAD and D3(BJ) (72 atoms): 23 s on 8 vCPUs (AMD EPYC).", "search for the step's paths with the learned potential PET-MAD and D3(BJ) (85 atoms): 2,518 s on 16 vCPUs (Intel Xeon).", "r²SCAN+rVV10 relaxation in VASP, with the learned potential PET-MAD choosing the steps, 7 runs (72 to 85 atoms): 766 to 2,154 s each on 32 vCPUs (AMD EPYC, Intel Xeon).", "r²SCAN+rVV10 single point in VASP, after a rough start in RPBE, 10 runs (72 to 85 atoms): 509 to 1,686 s each on 32 vCPUs (AMD EPYC, Intel Xeon).", "r²SCAN+rVV10 relaxation of a molecule in VASP, with the learned potential PET-MAD choosing the steps (13 atoms): 245 s on 8 vCPUs (AMD EPYC).", "r²SCAN+rVV10 single point of a molecule in VASP, after a rough start in RPBE (13 atoms): 203 s on 8 vCPUs (AMD EPYC).", "r²SCAN+rVV10 search for saddles and their ends in VASP, with the learned potential PET-MAD choosing the steps (85 atoms): 22,079 s on 32 vCPUs (AMD EPYC).", "rev-vdW-DF2 single point of a molecule in VASP, after a rough start in RPBE (13 atoms): 67 s on 8 vCPUs (Intel Xeon).", "RPBE single point of a molecule in VASP, after a rough start in RPBE (13 atoms): 38 s on 8 vCPUs (Intel Xeon).", "HSE06-D3(BJ) single point of a molecule in VASP, after a rough start in RPBE (13 atoms): 66 s on 8 vCPUs (Intel Xeon).", "rev-vdW-DF2 single point in VASP, after a rough start in RPBE, 5 runs (72 to 85 atoms): 405 to 1,340 s each on 32 vCPUs (AMD EPYC).", "RPBE single point in VASP, after a rough start in RPBE, 5 runs (72 to 85 atoms): 230 to 1,078 s each on 32 vCPUs (AMD EPYC, Intel Xeon).", "HSE06-D3(BJ) single point in VASP, after a rough start in RPBE, 5 runs (72 to 85 atoms): 2,267 to 12,908 s each on 32 vCPUs (AMD EPYC, Intel Xeon).", "r²SCAN+rVV10 force constants by finite differences in VASP, 4 runs (72 to 85 atoms): 6,130 to 20,823 s each on 32 vCPUs (AMD EPYC).", "r²SCAN+rVV10 force constants by finite differences in VASP (13 atoms): 4,129 s on 8 vCPUs (AMD EPYC).", "search for the lowest product with the learned potential PET-MAD and D3(BJ) (85 atoms): 224 s on 16 vCPUs (Intel Xeon)."]}